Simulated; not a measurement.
{"material": "P6/mmm VB₂(10-12) on P6₃/mmc C(0001)", "family": "joints between two conductors", "design": {"substrate": "C P6_3/mmc", "film": "VB2", "fit": 1}, "method": "One abrupt interface between two stoichiometric slabs in vacuum, at 0 K, with the film strained to the substrate. Indices are on the axes of each space group's standard setting. Each crystal was relaxed beforehand in r²SCAN+rVV10 in VASP. The learned potential PET-MAD ranked its faces and endings, and with D3 chose the arrangement, and but for magnetic metals and some other magnets set the film's thinning and inner displacements and each slab's far face, which DFT holds as they are. r²SCAN+rVV10 in our DFT code (PAW, 480 eV, dipole correction) relaxed up to 6 Å on each side of the interface, and the same atoms of each slab alone, for up to three pairs of endings. The values are those of the pair with the highest work of separation less the cost of its two cuts, which is the potential's less what the bare slabs gain in DFT.", "check_against_measurements": {"summary": "The works were compared with published values for 30 pairs. The 6 pairs of solid elements, whose values rest on estimated surface energies, were 0.27 J/m² off (root mean square), but the 24 of a metal on a carbide, nitride or boride, mostly measured as liquid drops and then raised by 28% (the median by which the solid metals' calculated surface energies exceed their liquids' measured surface tensions), were 1.3 J/m² too high on average, and their differences hardly beat predicting none (1.15 against 1.26 J/m²). The work functions of 41 faces, nearly all of elements, were 0.31 eV off, and 0.11 eV too low on average. Works between other compounds, and the distance, are unchecked. About a fifth of the library was added after this comparison: most of its magnets, ordered alloys and semimetals, every crystal of over 24 atoms, and those with Pr, Nd or a noble gas.", "properties": {"work of separation": {"bar": "missed, with an error in a change of 1.18 J/m², against a bar of 0.45 and 1.44 for predicting no change", "least_change_taken_as_resolved": "1.45 J/m²"}, "contact potential": {"bar": "missed, with an error in a change of 0.41 eV, against a bar of 0.30 and 0.82 for predicting no change", "least_change_taken_as_resolved": "0.45 eV"}}}, "warnings": ["Nothing tests how far the two crystals would react in time, or whether this interface could be grown. Other faces, endings or oxygen contents can give very different values."], "caution": "Some of these results are doubtful; see the notes after them.", "substrate": {"formula": "C", "space_group": "P6_3/mmc", "lattice_lengths_A": [2.456, 2.456, 6.64], "face": "(0001)", "cells_in_the_ending": 1, "outer_planes_before_relaxing": "C₂, C₂ at 3.3 Å", "bare_work_function_eV": 4.31}, "film": {"formula": "VB2", "space_group": "P6/mmm", "lattice_lengths_A": [2.986, 2.986, 3.008], "face": "(10-12)", "cells_in_the_ending": 1, "outer_planes_before_relaxing": "V, B at 0.4 Å, B at 0.9 Å, V at 1.3 Å", "on_the_relaxed_bare_face": "each element's outermost atom lies at a depth of 0.0 Å for V and 0.3 Å for B", "note": "The lattice lengths are the unstrained crystal's, and the bare levels the strained film's.", "bare_work_function_eV": 3.82}, "fit": "3 cells of VB₂(10-12) on 10 of C(0001), with [4-2-2-3] along [5-4-10], in 52.2 Å² and 152 atoms; the film is strained by +0.7% and −3.1% in the plane and +0.6% along its normal", "values": {"work_of_separation_J_per_m2": 1.14, "shortest_distance_across_A": 2.25, "contact_potential_eV": -0.48}, "standard_errors": {"contact_potential_eV": 0.14}, "definitions": {"work_of_separation_J_per_m2": "The energy to part the interface into two relaxed slabs, with the film still strained.", "shortest_distance_across_A": "The shortest distance between an atom of the substrate and one of the film.", "contact_potential_eV": "The film's work function less the substrate's, on the bare faces that join.", "standard_errors": "Rough allowances for tied endings, a field in a slab, charge in r²SCAN's bands or a semimetal's gap on the k-mesh. They aren't statistical, and leave out the method's own error."}, "search": ["the learned potential PET-MAD, with D3's dispersion, relaxed 32 placings of 2 pairs of endings, and has a work of separation of 0.96 J/m² for this one", "C ends, before relaxing and in one cell of its face, in C₂, C₂ at 3.3 Å", "VB₂ ends, before relaxing and in one cell of its face, in V, B at 0.4 Å, B at 0.9 Å, V at 1.3 Å"], "other_endings": ["in the same DFT with VB₂ ending in B, B at 0.4 Å, V at 0.9 Å, B at 1.3 Å, which ranks 0.73 J/m² behind: contact potential +0.89 eV and work of separation 0.39 J/m², with a bare work function of 5.20 eV for VB₂ and B–C nearest across (its joined cell's furthest atom, of C, moved 0.20 Å)"], "bonding": "shortest distance across 2.25 Å (V–C, the film's atom first); contacts within 1.17 times their covalent radii and 0.7 Å of both atoms' shortest: V–C 23.0 per nm² at 2.25–2.64 Å", "structure": {"cell_A": [[-1.228, 6.381, 0.0], [-7.368, -4.254, 0.0], [0.0, 0.0, 35.84]], "symbols": "C C C C C C C C C C C C C C C C C C C C C C C C C C C C C C C C C C C C C C C C C C C C C C C C C C C C C C C C C C C C C C C C C C C C C C C C C C C C C C C C B B V B B V B B V B B V B B V B B V B B V B B V B B V B B V B B V B B V B B V B B V B B V B B V B B V B B V B B V B B V B B V B B V B B V B B V", "substrate_atoms": 80, "positions_from_the_learned_potential_A": [[-6.16, -2.13, 6.73], [-6.16, -0.71, 6.73], [-6.15, -2.13, 10.23], [-4.92, -1.42, 10.23], [-6.06, -2.14, 13.71], [-6.06, -0.73, 13.71], [-6.04, -2.21, 17.25], [-4.8, -1.48, 17.15], [-7.39, -0.0, 6.73], [-7.39, 1.41, 6.73], [-7.37, -0.0, 10.23], [-6.15, 0.71, 10.23], [-7.29, -0.02, 13.7], [-7.29, 1.4, 13.7], [-7.27, -0.06, 17.0], [-6.04, 0.64, 17.01], [-3.7, -2.13, 6.73], [-3.7, -0.71, 6.73], [-3.69, -2.13, 10.23], [-2.46, -1.42, 10.23], [-4.84, 4.24, 13.71], [-3.61, -0.73, 13.71], [-4.81, 4.19, 17.14], [-3.58, 4.9, 17.04], [-4.93, -0.0, 6.73], [-4.93, 1.41, 6.73], [-4.92, -0.0, 10.23], [-3.69, 0.71, 10.23], [-4.84, -0.02, 13.71], [-4.84, 1.4, 13.71], [-4.81, -0.06, 17.05], [-3.59, 0.63, 17.08], [-6.16, 2.12, 6.73], [-4.93, -2.84, 6.73], [-6.15, 2.12, 10.23], [-4.92, 2.83, 10.23], [-6.06, 2.11, 13.71], [-6.06, 3.53, 13.71], [-6.05, 2.05, 17.09], [-4.82, 2.76, 17.22], [-2.48, -0.0, 6.73], [-2.48, 1.41, 6.73], [-2.46, -0.0, 10.23], [-1.23, 0.71, 10.23], [-2.38, -0.02, 13.71], [-2.38, 1.4, 13.71], [-2.35, -0.08, 17.02], [-1.12, 0.62, 17.06], [-3.7, 2.12, 6.73], [-3.7, 3.54, 6.73], [-3.69, 2.12, 10.23], [-2.46, 2.83, 10.23], [-3.61, 2.11, 13.72], [-3.61, 3.53, 13.71], [-3.58, 2.04, 17.19], [-2.36, 2.76, 17.15], [-0.02, -0.0, 6.73], [-7.39, -2.84, 6.73], [-0.01, -0.0, 10.23], [-6.15, -3.55, 10.23], [-8.52, 2.11, 13.7], [-7.29, -2.85, 13.71], [-8.49, 2.04, 17.0], [-7.27, 2.75, 17.1], [-1.25, 2.12, 6.73], [-1.25, 3.54, 6.73], [-1.23, 2.12, 10.23], [-7.37, -1.42, 10.23], [-1.15, 2.11, 13.71], [-1.15, 3.53, 13.71], [-1.12, 2.04, 17.17], [-7.27, -1.48, 17.14], [-2.48, 4.25, 6.73], [-1.25, -0.71, 6.73], [-2.46, 4.25, 10.23], [-1.23, 4.96, 10.23], [-2.38, 4.24, 13.71], [-2.38, 5.66, 13.71], [-2.35, 4.18, 17.08], [-1.12, 4.89, 16.98], [-3.61, 0.81, 29.11], [-1.96, 1.25, 28.89], [-2.52, -0.77, 28.29], [-4.37, 3.41, 28.13], [-2.75, 3.74, 27.65], [-3.37, 1.62, 27.05], [-3.99, -0.54, 26.65], [-2.35, -0.17, 26.21], [-4.19, 4.07, 25.79], [-1.94, 1.25, 25.36], [-7.68, -2.65, 24.92], [-3.79, 0.18, 24.49], [-4.4, -1.96, 24.06], [-4.0, 4.77, 23.63], [-1.75, 1.94, 23.19], [-2.36, -0.2, 22.77], [-0.73, 0.16, 22.34], [-4.21, -1.28, 21.92], [-3.19, 2.28, 21.4], [-4.42, 3.34, 20.93], [-2.18, 0.46, 20.71], [-2.76, -1.55, 20.05], [-2.36, 5.19, 19.82], [-2.93, 3.1, 19.32], [-6.47, 1.52, 29.11], [-4.83, 1.96, 28.89], [-5.38, -0.06, 28.29], [-6.0, -2.27, 28.13], [-4.39, -1.93, 27.65], [-6.23, 2.33, 27.05], [-6.85, 0.17, 26.65], [-5.22, 0.54, 26.21], [-5.83, -1.6, 25.79], [-4.8, 1.96, 25.36], [-3.17, 2.31, 24.92], [-6.65, 0.89, 24.49], [-7.26, -1.25, 24.06], [-5.64, -0.9, 23.63], [-4.61, 2.65, 23.18], [-5.23, 0.51, 22.77], [-3.6, 0.87, 22.34], [-7.08, -0.57, 21.93], [-6.05, 2.98, 21.38], [-6.05, -2.33, 20.94], [-5.04, 1.18, 20.71], [-5.62, -0.84, 20.05], [-4.0, -0.48, 19.81], [-4.57, -2.55, 19.25], [-0.74, 0.11, 29.11], [-6.47, -3.71, 28.89], [-8.25, 0.64, 28.29], [-1.5, 2.7, 28.13], [-7.25, -1.22, 27.65], [-0.5, 0.91, 27.05], [-2.35, 5.13, 26.65], [-8.08, 1.25, 26.21], [-1.33, 3.37, 25.79], [-6.44, -3.71, 25.36], [-6.04, 3.02, 24.92], [-0.92, -0.53, 24.49], [-2.76, 3.72, 24.06], [-1.14, 4.06, 23.63], [-6.25, -3.02, 23.19], [-8.09, 1.22, 22.77], [-6.46, 1.58, 22.33], [-2.57, 4.4, 21.93], [-0.32, 1.56, 21.4], [-1.56, 2.63, 20.93], [-7.91, 1.88, 20.71], [-1.12, 4.11, 20.02], [-6.87, 0.22, 19.8], [-7.42, -1.9, 19.34]], "relaxed_positions_A": [[-6.16, -2.13, 6.73], [-6.16, -0.71, 6.73], [-6.15, -2.13, 10.23], [-4.92, -1.42, 10.23], [-6.14, -2.15, 13.6], [-6.14, -0.73, 13.6], [-6.0, -2.08, 17.02], [-4.77, -1.37, 16.92], [-7.39, -0.0, 6.73], [-7.39, 1.41, 6.73], [-7.37, -0.0, 10.23], [-6.15, 0.71, 10.23], [-7.37, -0.03, 13.6], [-7.36, 1.39, 13.6], [-7.22, 0.06, 16.9], [-5.99, 0.75, 16.92], [-3.7, -2.13, 6.73], [-3.7, -0.71, 6.73], [-3.69, -2.13, 10.23], [-2.46, -1.42, 10.23], [-4.91, 4.23, 13.59], [-3.68, -0.74, 13.59], [-4.77, 4.31, 16.9], [-3.54, 5.02, 16.83], [-4.93, -0.0, 6.73], [-4.93, 1.41, 6.73], [-4.92, -0.0, 10.23], [-3.69, 0.71, 10.23], [-4.91, -0.03, 13.59], [-4.91, 1.39, 13.6], [-4.77, 0.06, 16.89], [-3.54, 0.74, 16.91], [-6.16, 2.12, 6.73], [-4.93, -2.84, 6.73], [-6.15, 2.12, 10.23], [-4.92, 2.83, 10.23], [-6.14, 2.1, 13.6], [-6.14, 3.52, 13.6], [-6.0, 2.17, 16.99], [-4.76, 2.89, 17.02], [-2.48, -0.0, 6.73], [-2.48, 1.41, 6.73], [-2.46, -0.0, 10.23], [-1.23, 0.71, 10.23], [-2.45, -0.03, 13.59], [-2.45, 1.39, 13.6], [-2.32, 0.03, 16.87], [-1.08, 0.75, 16.94], [-3.7, 2.12, 6.73], [-3.7, 3.54, 6.73], [-3.69, 2.12, 10.23], [-2.46, 2.83, 10.23], [-3.68, 2.1, 13.6], [-3.68, 3.52, 13.6], [-3.53, 2.16, 16.99], [-2.31, 2.89, 16.95], [-0.02, -0.0, 6.73], [-7.39, -2.84, 6.73], [-0.01, -0.0, 10.23], [-6.15, -3.55, 10.23], [-8.6, 2.1, 13.6], [-7.36, -2.86, 13.6], [-8.46, 2.16, 16.92], [-7.22, 2.87, 17.0], [-1.25, 2.12, 6.73], [-1.25, 3.54, 6.73], [-1.23, 2.12, 10.23], [-7.37, -1.42, 10.23], [-1.22, 2.1, 13.6], [-1.22, 3.52, 13.6], [-1.08, 2.17, 16.99], [-7.23, -1.36, 16.97], [-2.48, 4.25, 6.73], [-1.25, -0.71, 6.73], [-2.46, 4.25, 10.23], [-1.23, 4.96, 10.23], [-2.45, 4.23, 13.59], [-2.45, 5.64, 13.59], [-2.32, 4.31, 16.91], [-1.08, 5.02, 16.86], [-3.7, 0.71, 28.91], [-2.05, 1.14, 28.69], [-2.61, -0.88, 28.09], [-4.46, 3.3, 27.93], [-2.84, 3.64, 27.45], [-3.46, 1.52, 26.85], [-4.08, -0.64, 26.45], [-2.44, -0.27, 26.01], [-4.28, 3.97, 25.59], [-2.03, 1.15, 25.16], [-7.77, -2.75, 24.72], [-3.88, 0.07, 24.3], [-4.49, -2.06, 23.85], [-4.09, 4.67, 23.42], [-1.84, 1.84, 22.98], [-2.45, -0.3, 22.55], [-0.82, 0.06, 22.12], [-4.3, -1.39, 21.7], [-3.28, 2.18, 21.19], [-4.51, 3.23, 20.69], [-2.27, 0.37, 20.49], [-2.85, -1.65, 19.82], [-2.45, 5.08, 19.61], [-2.98, 3.01, 19.1], [-6.56, 1.42, 28.91], [-4.92, 1.85, 28.69], [-5.47, -0.17, 28.09], [-6.09, -2.37, 27.93], [-4.48, -2.04, 27.45], [-6.32, 2.23, 26.85], [-6.94, 0.06, 26.45], [-5.31, 0.44, 26.01], [-5.92, -1.7, 25.59], [-4.89, 1.86, 25.16], [-3.26, 2.21, 24.72], [-6.74, 0.78, 24.3], [-7.35, -1.35, 23.86], [-5.73, -1.0, 23.42], [-4.71, 2.55, 22.98], [-5.32, 0.41, 22.55], [-3.69, 0.77, 22.12], [-7.16, -0.67, 21.72], [-6.14, 2.89, 21.17], [-6.14, -2.44, 20.7], [-5.13, 1.08, 20.49], [-5.71, -0.94, 19.84], [-4.09, -0.57, 19.6], [-4.65, -2.65, 18.96], [-0.83, 0.0, 28.91], [-6.56, -3.82, 28.69], [-8.34, 0.54, 28.09], [-1.59, 2.59, 27.93], [-7.34, -1.33, 27.45], [-0.59, 0.81, 26.85], [-2.44, 5.03, 26.45], [-8.17, 1.15, 26.01], [-1.42, 3.26, 25.59], [-6.53, -3.81, 25.16], [-6.13, 2.92, 24.72], [-1.01, -0.64, 24.3], [-2.85, 3.62, 23.86], [-1.23, 3.96, 23.42], [-6.34, -3.12, 22.98], [-8.18, 1.12, 22.55], [-6.55, 1.49, 22.12], [-2.66, 4.29, 21.72], [-0.4, 1.47, 21.2], [-1.64, 2.53, 20.73], [-7.99, 1.78, 20.5], [-1.2, 4.03, 19.83], [-6.96, 0.12, 19.6], [-7.53, -1.97, 19.11]], "largest_force_eV_per_A": 0.181}, "notes_on_the_results": {"warnings": ["C has few states at its Fermi level, which its faces, strain or doping can therefore move, and it's calculated without spin–orbit coupling. On this k-mesh its slab shows a gap of 0.27 eV, within which that level is unsure, and the standard errors allow half of it."]}, "run_times": ["structure search with the learned potential PET-MAD and D3 (152 atoms): 477 s on 16 vCPUs (Intel Xeon).", "r²SCAN+rVV10 relaxation of a slab in our DFT code, 6 runs (72 to 152 atoms): 55 to 1,167 s each on 16 vCPUs (AMD EPYC, Intel Xeon).", "r²SCAN+rVV10 single point of a slab in our DFT code, 2 runs (152 atoms): 223 to 277 s each on 60 vCPUs (AMD EPYC).", "r²SCAN+rVV10 single point of a slab in our DFT code, 3 runs (72 to 80 atoms): 114 to 473 s each on 16 vCPUs (Intel Xeon)."]}